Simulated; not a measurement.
{"formula": "V2CrCo", "space_group": "P4/mmm", "property": "electric field gradients and quadrupole couplings", "method": {"name": "r²SCAN", "program": "dft", "known_error": "In our tests on 74 crystals, none a known magnet or with a U, 83 quadrupole couplings lay typically 10% from the measured ones, but small ones can be far off, and in four salts with nearly degenerate d orbitals Fe's Mössbauer splittings were mostly 1.6 to 3 times too large."}, "notes": ["The gradients are for atoms at rest. Vzz is the tensor's principal value of largest size. A coupling is the size of eQVzz/h, for the isotope's tabulated quadrupole moment Q (Stone, IAEA, INDC(NDS)-0833, 2021).", "The gradients are those of the magnetic state, whose order, uneven filling of the orbitals or slight distortion can give a site a gradient or an asymmetry that the structure's symmetry forbids. Where it makes a site's atoms differ, the largest is given. An NQR line leaves out the hyperfine field of that order, which would split it.", "The remaining notes are on the crystal's structure and ground state.", "r²SCAN puts the magnetic metals Cr, Fe and Co too low in energy beside many of their compounds, so one that has been made can seem unstable, most of all where that element is among its competing phases.", "r²SCAN can give a metal moments that are too large, or that the real one lacks, and can choose the wrong order."], "caution": "Some of these results are doubtful; see the notes after them.", "structure": {"cell": {"a": 4.084, "c": 2.914}, "sites": [["V", "2e", 0, 0.5, 0.5], ["Cr", "1a", 0, 0, 0], ["Co", "1c", 0.5, 0.5, 0]], "relaxed_in": "r²SCAN", "starting_structure": "a calculated one from the Alexandria database"}, "values": {"sites": {"V": {"Vzz_1e21_V_per_m2": 1.3, "asymmetry": 0.79, "Vzz_axis": "at right angles to c", "isotope": "51V", "quadrupole_coupling_size_MHz": 1.63, "highest_NQR_line_MHz": 0.326}, "Cr": {"Vzz_1e21_V_per_m2": -2.15, "asymmetry": 0.0, "isotope": "53Cr", "quadrupole_coupling_size_MHz": 7.8, "highest_NQR_line_MHz": 3.9}, "Co": {"Vzz_1e21_V_per_m2": 1.39, "asymmetry": 0.0, "isotope": "59Co", "quadrupole_coupling_size_MHz": 14.1, "highest_NQR_line_MHz": 3.03}}}, "ground_state": {"method": "r²SCAN", "program": "dft", "energy_above_hull_meV_per_atom": 42, "magnetic_order": "ferrimagnetic"}, "notes_on_the_results": {"notes": ["By Löwdin's projections, V's d orbitals hold 3.97 electrons, and dxy + dx²−y² − (dxz + dyz)/2 − dz² is +0.14, with z along the axis of Vzz. These counts move charge from anions to cations, so they compare only between sites with like neighbours, and to about 0.03 electron. A positive imbalance makes Vzz more positive, but uneven p orbitals, which aren't counted, often outweigh it.", "At Cr and Co, a coarser mesh of k-points may change the gradient by up to a quarter, or by 0.04 × 10²¹ V/m² where it is small."]}, "run_times": {"this_property": ["r²SCAN single point with electric field gradients, 2 runs (4 atoms, spin-polarised): 64 s (7,600 k-points) and 2.0 min (20,384 k-points) on 16 vCPUs (Intel Xeon).", "r²SCAN single point (4 atoms, 4,096 k-points, spin-polarised): 74 s on 4 vCPUs (Intel Xeon).", "Together these used 54 vCPU-minutes."]}}